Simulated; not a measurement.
{"formula": "SrFeF5", "space_group": "Immm", "property": "Bader charges", "method": {"name": "r²SCAN+U (U = 2.5 eV on Fe), with Bader's analysis of the density", "program": "our DFT code", "known_error": "In our tests on over 100 crystals, our DFT code's and VASP's mean charges of an element differed by 0.01 e in the median, and by about 0.3 e at most, in perchlorates, where our DFT code's match a calculation with all the electrons."}, "notes": ["A Bader charge is not an oxidation state: in a salt it's usually smaller, and in an alloy it also counts how the atoms share the space.", "Our own script averages the atoms' charges, and gives any maximum of the density on a bond between two like atoms of a non-metal or metalloid to those atoms.", "The remaining notes are on the crystal's structure and ground state.", "In our tests on five chlorides and bromides, the gap in r²SCAN with a U was up to 1.5 eV too narrow. We have tested no fluoride, whose gap may be several eV too narrow.", "r²SCAN+U can choose the wrong magnetic order, or give one to a crystal that really has none."], "structure": {"cell": {"a": 3.977, "b": 6.771, "c": 8.512}, "sites": [["Sr", "2a", 0, 0, 0], ["Fe", "2c", 0.5, 0.5, 0], ["F", "2d", 0.5, 0, 0.5], ["F", "4h", 0, 0.2882, 0.5], ["F", "4i", 0, 0, 0.2782]], "relaxed_in": "r²SCAN+U (U = 2.5 eV on Fe)", "starting_structure": "a calculated one from the Open Quantum Materials Database"}, "values": {"mean_charges_e": {"Sr": 1.75, "Fe": 2.16, "F": -0.78}, "mean_basin_volumes_Å3": {"Sr": 17.7, "Fe": 7.2, "F": 17.1}}, "ground_state": {"method": "r²SCAN+U", "program": "our DFT code", "energy_above_hull_meV_per_atom": 45, "magnetic_order": "antiferromagnetic"}, "notes_on_the_results": {"notes": ["The basins leave out 4% of the cell, where the density is under 0.001 electrons per bohr³.", "The remaining notes are on the crystal's structure and ground state.", "The crystal's relaxation began in space group P-1 with 7 atoms in the primitive cell, and ended within 0.03 Å of the higher symmetry of space group Immm.", "The crystal lies 45 meV per atom above another structure of this formula, a measured one (COD 1525539) in space group P2_1/c."]}, "run_times": {"this_property": ["Our DFT code, r²SCAN+U single point with Bader charges (14 atoms, 225 k-points, spin-polarised): 68 s on 16 vCPUs (Intel Xeon)."]}}